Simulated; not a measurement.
{"formula": "In3AlSb4", "space_group": "I-42m", "property": "point defect", "of": {"defect": "Sb on In's site", "site": ["In", "4d", 0, 0.5, 0.25]}, "method": {"name": "r²SCAN+rVV10 supercell at one k-point, searched from several starting structures in PBEsol, corrected for its size, and set against HSE06's band edges", "program": "VASP 6.6.1, with our DFT code for the band edges and the permittivity, and pydefect 0.10.1 for the correction", "known_error": "This sort of defect wasn't checked systematically, but donors' levels deeper than 0.1 eV were 0.4 eV from measured ones on average, and anion vacancies' 0.6 eV; formation energies were 0.5 eV off for Schottky and Frenkel pairs, nearly all in halides, and a like calculation of neutral oxygen vacancies was 0.8 eV off."}, "notes": ["Only the nearest neighbours are listed, so longer bonds may be left out.", "The remaining notes are on the crystal's structure and ground state.", "Without spin–orbit coupling, a narrow gap in r²SCAN+rVV10 of a compound of Sb, Te, Hg or Tl can be too wide as well as too narrow.", "With spin–orbit coupling a gap in r²SCAN+rVV10 is usually too narrow, so it needn't be nearer the real one than the gap without."], "caution": "Some of these results are doubtful; see the notes after them.", "values": {"host_band_gap_eV": 0.83, "stable_charges": [2, 1, 0], "further_charges_may_be_stable": true, "transition_levels": [{"charges": "+2/+1", "above_valence_band_eV": 0.27, "below_conduction_band_eV": 0.56}, {"charges": "+1/0", "above_valence_band_eV": 0.65, "below_conduction_band_eV": 0.18}], "formation_energy_with_fermi_level_at_valence_band_top_eV": {"+2": 0.57, "+1": 0.84, "0": 1.5}, "formation_energy_with_fermi_level_in_mid_gap_eV": 1.26, "growth_for_these_energies": {"favours_the_defect": "most", "chemical_potentials_from_elements_at_0_K_eV": {"Sb": 0.0, "In": -0.4}, "in_equilibrium_with": ["elemental Sb", "solid InSb from the Materials Project"]}, "opposite_growth": {"chemical_potentials_from_elements_at_0_K_eV": {"Sb": -0.4, "In": 0.0}, "in_equilibrium_with": ["elemental In", "solid InSb from the Materials Project"], "adds_to_formation_energy_eV": 0.8}, "unpaired_electrons": {"+2": 0, "+1": 1, "0": 0}, "capture_of_a_carrier": {"charge_before": 2, "captures": "electron", "zero_phonon_line_eV": 0.56, "relaxation_energy_eV": 0.11, "mean_phonon_energy_meV": 19, "huang_rhys_factor": 5.7, "classical_barrier_to_nonradiative_capture_eV": 0.45, "emission_peak_if_radiative_eV": 0.45, "emission_width_at_300_K_eV": 0.18}}, "structure": {"cell": {"a": 6.425, "c": 12.845}, "sites": [["In", "2a", 0, 0, 0], ["In", "4d", 0, 0.5, 0.25], ["Al", "2b", 0, 0, 0.5], ["Sb", "8i", 0.2395, 0.2395, 0.3792]], "relaxed_in": "r²SCAN+rVV10", "starting_structure": "a guess, made by putting other elements into another crystal's structure, and relaxing or resizing it with learned potentials"}, "ground_state": {"method": "r²SCAN+rVV10", "program": "our DFT code", "energy_above_hull_meV_per_atom": 1, "magnetic_order": "none"}, "notes_on_the_results": {"notes": ["Charges from +2 to 0 were calculated, in a supercell of 48 atoms whose images lie 12.0 Å apart. There, at one mean-value k-point, away from Γ, VASP relaxed nine defect structures with PBEsol, and then, with r²SCAN+rVV10, the best at each charge that the defect held. A relaxation stops, often at its first step in the second functional, once it is predicted to gain under 4 meV more in the first or 8 meV in the second, and that gain is counted. One that runs out of steps may have up to 50 meV left. The size correction (after Kumagai and Oba) uses a static permittivity of 15.1 to 15.2 by axis. Of two sites it is on the one that is lowest at a charge of +2, by 0.10 eV in PBEsol. Its other charges were started only there, and on another site its levels may differ.", "Aligned by the mean electrostatic potential, HSE06's valence-band top lies 0.15 eV below r²SCAN+rVV10's, and its conduction-band bottom 0.10 eV above r²SCAN+rVV10's, whose gap is 0.59 eV with the supercell's settings. These values leave out spin–orbit coupling, which narrows the ground state's gap by 0.22 eV. Unless it is said below, a deep level stays put while those edges move, so its depth changes by that edge's shift.", "At a charge of +2, it has 4 Sb at 2.86 Å, where In had 4 Sb at 2.81 Å. At a charge of +1, with one unpaired electron and 78% of the atoms' spin on five Sb, it has 4 Sb at 2.91 Å, where In had 4 Sb at 2.81 Å. At a charge of 0, it has 4 Sb at 2.95 Å, where In had 4 Sb at 2.81 Å.", "At a charge of +2 the defect can capture an electron from the conduction-band bottom, which frees 0.56 eV. The atoms then move, by 2.3 amu^½ Å in mass-weighted distance, and give 0.11 eV to phonons, so the emission peaks at 0.45 eV. By the forces that set off that motion, the phonons' mean energy is 19 meV, and so the Huang–Rhys factor is 5.7. That makes the band 0.11 eV wide at half its height in the cold, and 0.18 eV at 300 K. The two states' parabolas cross 0.45 eV up, which is the classical barrier to capture without light. Any error in HSE06's gap passes into these energies. Stiff modes rule the phonons' mean energy, so the Huang–Rhys factor is a lower bound. In our tests in GaN, this method's emission peaks were 0.15 to 0.9 eV too low.", "No run was made at a negative charge, since the search stops where PBEsol shows no level of the defect's own for more electrons, so such a state isn't ruled out. That near the valence-band top, and at so high a charge, (+2/+1) may not lie in the gap at all, given the error of the correction for the cell's size.", "These further numbers aren't settled. At a charge of +1 the search for a trapped electron found one that is bound by 0.59 eV, but only 18% of it lies on its leading atom. The distortion that traps the electron costs 0.12 eV, so that its light would peak at 0.12 eV."]}, "run_times": {"this_property": ["Our DFT code, r²SCAN single point, 2 runs (8 atoms): 7 s (32 k-points) and 11 s (147 k-points) on 4 vCPUs (AMD EPYC).", "Our DFT code, r²SCAN single point with band energies, 3 runs (8 atoms): from 11 s (5×5×5 k-mesh, bands at 3 k-points) to 20 s (5×5×5 k-mesh, bands at 61 k-points) on 4 vCPUs, summing to 48 s.", "Our DFT code, HSE06 single point with band energies (8 atoms, 75 k-points, bands at 1 k-point): 52 s on 16 vCPUs (AMD EPYC).", "Our DFT code, r²SCAN DFPT Γ-point phonons, permittivity and Born charges with their ground state (8 atoms, 147 k-points, further k-points of its own for the field's response): 71 s on 16 vCPUs (AMD EPYC).", "pydefect, finite-size charge corrections, 13 runs: 2 to 4 s each on 4 vCPUs, summing to 37 s.", "Its runs, timed or not, include those on the perfect crystal, and any on an element, but not those behind its hull of competing phases."]}}